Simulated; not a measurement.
{"formula": "Ba2AuGa3Ge4", "space_group": "P-4m2", "property": "orbital make-up of the electronic states", "method": {"name": "r²SCAN, with Löwdin's projections of the states", "program": "our DFT code", "known_error": "In our tests on 61 crystals, our DFT code and VASP agreed within 0.05 eV on a centre and 1 point on a share nine times in ten, but another choice of orbitals often changes a share by 10 to 60% of itself, and typically moves a centre by 0.1 eV, or by 0.3 for an early metal's d and 0.7 for a metal's p."}, "notes": ["Our DFT code projects the states on free atoms' orbitals, made orthogonal by Löwdin's method, and our own script averages over energy, so counts and shares are approximate.", "A shell's centre is the mean energy of the middle 80% of its filled states, over all its element's atoms, and its marks are the means around their 10% and 90% points. Its count includes its share of the bonds, so a formally empty shell has one too.", "Energies are from the Fermi level, and states are counted down to −12 eV, or −17 for Ba 5p, Ga 4s, Ga 4p, Ge 4s and Ge 4p. A shell may have gaps between its marks, so its centre is a mean and needn't be a level. Weight in a distant band can pull a mark far out, and the centre too.", "Densities of states are of both spins, and are converged to about 5%, except beside narrow peaks and in dips. Those at the Fermi level are averaged over about 0.1 eV, so beside a steep edge they take in its tail.", "The rest of the states lies in shells that aren't named, such as most elements' outer s, or in no orbital, as between the atoms. Most metals' empty p shells aren't projected on, so their neighbours' counts and shares take in part of that weight.", "The empty d shell of Ba is projected on for the shares, and not for the counts.", "The d shell of Ba is wide enough to take in part of the neighbours' states, so its weight at the Fermi level can be too high.", "These states are calculated without spin–orbit coupling, which would split Au 5d and Ba 5p."], "values": {"filled_shells": {"Ba 5p": {"electrons_per_atom": 5.9, "centre_eV": -13.88, "lower_mark_eV": -14.1, "upper_mark_eV": -12.7}, "Au 5d": {"electrons_per_atom": 9.7, "centre_eV": -4.76, "lower_mark_eV": -5.7, "upper_mark_eV": -3.3}, "Ga 4s": {"electrons_per_atom": 1.2, "centre_eV": -6.68, "lower_mark_eV": -10.5, "upper_mark_eV": -2.4}, "Ga 4p": {"electrons_per_atom": 2.2, "centre_eV": -4.22, "lower_mark_eV": -10.4, "upper_mark_eV": -1.0}, "Ge 4s": {"electrons_per_atom": 1.5, "centre_eV": -8.46, "lower_mark_eV": -10.8, "upper_mark_eV": -2.9}, "Ge 4p": {"electrons_per_atom": 3.0, "centre_eV": -3.16, "lower_mark_eV": -7.6, "upper_mark_eV": -0.7}}, "states_at_the_fermi_level_per_eV_per_atom": 0.33, "mean_states_per_eV_per_atom_in_ranges_from_the_fermi_level": {"−1.5 to 0 eV": 0.37, "−0.3 to 0 eV": 0.3, "0 to 0.3 eV": 0.29, "0 to 1.5 eV": 0.38}, "shares_at_the_fermi_level_percent": {"Ge 4p": 44, "Ga 4p": 18, "Ba 5d": 13, "Ga 4s": 8, "Ge 4s": 7, "Au 5d": 3, "the rest": 7}, "states_at_the_fermi_level_per_eV_per_atom_of_its_element": {"Ba 5d": 0.2, "Au 5d": 0.087, "Ga 4s": 0.09, "Ga 4p": 0.2, "Ge 4s": 0.059, "Ge 4p": 0.36}}, "structure": {"cell": {"a": 4.709, "c": 10.28}, "sites": [["Ba", "2g", 0, 0.5, 0.2478], ["Au", "1a", 0, 0, 0], ["Ga", "1b", 0.5, 0.5, 0], ["Ga", "2g", 0, 0.5, 0.6226], ["Ge", "1c", 0.5, 0.5, 0.5], ["Ge", "1d", 0, 0, 0.5], ["Ge", "2g", 0, 0.5, 0.8737]], "relaxed_in": "r²SCAN", "starting_structure": "a calculated one from the Alexandria database"}, "ground_state": {"method": "r²SCAN", "program": "our DFT code", "energy_above_hull_meV_per_atom": 71, "magnetic_order": "none"}, "notes_on_the_results": {"notes": ["Within 1.5 eV of the Fermi level the density of states, per eV and atom and averaged over about 0.1 eV, is highest (0.52) at +1.35 eV. Within 1.5 eV of the Fermi level it is lowest (0.25) at +0.30 eV."]}, "run_times": {"this_property": ["Our DFT code, r²SCAN single point with density of states, 2 runs (10 atoms, 256 k-points, 1,372-point k-mesh for the density of states): 30 to 40 s each on 16 vCPUs (AMD EPYC).", "Of these, the runs added for the analysis of the shells (methods run: r²SCAN) used 8.0 vCPU-minutes.", "Of these, the runs added for the analysis of the Fermi level (methods run: r²SCAN) used 11 vCPU-minutes.", "A calculation may also rest on runs that weren't added for it."]}}